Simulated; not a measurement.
{"formula": "GaAlN2", "space_group": "P-4m2", "property": "piezoelectric response", "method": {"name": "r²SCAN, from the Berry phases and stresses of strained cells, the Born charges and the vibrations at Γ, at 0 K", "program": "dft", "known_error": "In our tests of r²SCAN on three crystals like wurtzite, d₃₃ was 2 to 20% from the measured one, and a soft crystal's coefficients, or those whose electrons' and atoms' parts largely cancel, can be much further off."}, "notes": ["The coefficients are the independent ones of one domain, in Voigt's notation, with x along a and y in the plane of a and b. e is for a held strain, and d for a free crystal.", "The remaining notes are on the crystal's structure and ground state.", "The gap in r²SCAN is typically 20 to 30% too narrow, by our tests."], "caution": "The crystal's structure or ground state is in some doubt; see the notes after the results.", "values": {"largest_longitudinal_e_C_per_m2": 0.5, "largest_longitudinal_d_pC_per_N": 1.4, "largest_shear_d_pC_per_N": 2.6, "size_of_hydrostatic_d_pC_per_N": 0.0, "largest_longitudinal_g_mV_m_per_N": 17.7, "largest_thickness_coupling_k2_percent": 0.7, "largest_shear_thickness_coupling_k2_percent": 1.4, "largest_clamped_film_e31f_C_per_m2": 0.46, "largest_harvesting_figure_GPa": 2.6, "e_C_per_m2": {"e15": -0.42, "e31": -0.46}, "d_pC_per_N": {"d15": -2.4, "d31": -1.3}, "elastic_constants_GPa": {"C11": 407, "C12": 50.1, "C13": 158, "C33": 293, "C44": 175, "C66": 70.7}}, "structure": {"cell": {"a": 3.139, "c": 4.423}, "sites": [["Ga", "1a", 0, 0, 0], ["Al", "1c", 0.5, 0.5, 0.5], ["N", "2g", 0, 0.5, 0.2609]], "relaxed_in": "r²SCAN", "starting_structure": "a calculated one from the Open Quantum Materials Database"}, "ground_state": {"method": "r²SCAN", "program": "dft", "energy_above_hull_meV_per_atom": 16, "magnetic_order": "none"}, "notes_on_the_results": {"notes": ["The longitudinal e is largest in size along (x, y, z) = (0.82, 0.00, 0.58), at −0.50 C/m². Of that, +0.88 comes from the electrons with the atoms held, and −1.38 from the atoms' shifts.", "A plate's most nearly longitudinal thickness vibration has a coupling k² of up to 0.7%, with the plate's normal along (x, y, z) = (0.81, 0.00, 0.58). Along it, the static permittivity with the cell held is 8.9, and the stiffness against stretching is 439 GPa. A shear thickness vibration's k² is up to 1.4%, with the normal along (x, y, z) = (0.50, 0.50, 0.71). Its motion is along (x, y, z) = (0.71, −0.71, 0.00), with an e of 0.44 C/m² in size and a stiffness at zero field of 177 GPa. The static permittivity along that normal is 8.9.", "In a film that its substrate holds in the plane, the transverse coefficient e₃₁,f, which is the charge on its faces for a stretch in the plane, is up to 0.46 C/m² in size, with the film's normal along c. With that normal, e₃₁,f is −0.46 C/m² for a stretch along (x, y, z) = (1.00, 0.00, 0.00), against +0.46 for one across that. Of the −0.46, +0.75 comes from the electrons with the atoms held, and −1.21 from the atoms' shifts, to which the vibration at 628 cm⁻¹ (58% N and 42% Al, by kinetic energy) gives −0.99. The harvesting figure e₃₁,f²/ε is up to 2.6 GPa, with the normal along c, where the film's relative permittivity is 8.9.", "In size, the largest longitudinal d is 1.4 pC/N, along (x, y, z) = (0.82, 0.00, 0.58). The largest voltage coefficient g of a plate with electrodes on its faces, which is d over the free crystal's permittivity, both along its normal, is 17.7 mV m/N, along (x, y, z) = (0.82, 0.00, 0.58). The largest shear coefficient of any cut is 2.6 pC/N in size, with the field along c, and the shear in the plane normal to the field. The crystal isn't polar, so an equal pressure on all sides gives no polarisation.", "The remaining notes are on the crystal's structure and ground state.", "Another structure of this formula, one from the Materials Project in space group P3m1, lies 8 meV per atom below the crystal."]}, "run_times": {"this_property": ["r²SCAN DFPT Γ-point phonons, permittivity and Born charges with their ground state (4 atoms, 192 k-points, further k-points of its own for the field's response): 11 s on 4 vCPUs (AMD EPYC).", "r²SCAN single point with Berry-phase polarisation, 5 runs (4 atoms, 384 k-points): 4 to 10 s each on 4 vCPUs (AMD EPYC), summing to 33 s.", "Together these used 2.9 vCPU-minutes."]}}